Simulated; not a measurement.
{"formula": "CaGeSiO5", "space_group": "C2/c", "property": "point defect", "of": {"defect": "Ge on Si's site"}, "method": {"name": "r²SCAN supercell at one k-point, searched from several starting structures in PBEsol, corrected for its size, and set against HSE06's band edges", "program": "VASP 6.6.1, with our DFT code for the band edges and the permittivity, and pydefect 0.10.1 for the correction"}, "notes": ["Charges from +2 to −2 were calculated, in a supercell of 80 atoms whose images lie 9.6 Å apart. There, at one mean-value k-point, away from Γ, VASP relaxed 17 defect structures with PBEsol, and then, with r²SCAN, the best at each charge that the defect held. A relaxation stops, often at its first step in the second functional, once it is predicted to gain under 4 meV more in the first or 8 meV in the second, and that gain is counted. One that runs out of steps may have up to 50 meV left. The size correction (after Kumagai and Oba) uses a static permittivity of 9.5 to 11.9 by axis.", "O₂ is taken as no richer than at 1000 K and 1 bar, and all else is at 0 K.", "An electron that might trap itself beside it wasn't sought. Only the nearest neighbours are listed, so longer bonds may be left out. HSE06 often makes so wide a gap too narrow, by a few tenths of an eV or, in the widest, by over 2 eV, so levels may lie further from one edge or both than is given, and one just inside the true gap may be missed. The edges' error also passes into the formation energies of charged states, and of those with a shallow or localised carrier.", "The remaining notes are on the crystal's structure and ground state.", "The gap in r²SCAN is typically 20 to 30% too narrow, by our tests."], "caution": "Some of these results are doubtful; see the notes after them.", "structure": {"cell": {"a": 6.483, "b": 8.606, "c": 6.767, "beta": 113.52}, "sites": [["Ca", "4e", 0, 0.3326, 0.25], ["Ge", "4a", 0, 0, 0], ["Si", "4e", 0, 0.6843, 0.25], ["O", "4e", 0, 0.0714, 0.25], ["O", "8f", 0.1014, 0.2063, 0.6121], ["O", "8f", 0.1887, 0.433, 0.9148]], "relaxed_in": "r²SCAN", "starting_structure": "a calculated one from the Open Quantum Materials Database"}, "values": {"host_band_gap_eV": 5.72, "stable_charges": [0], "transition_levels": [], "formation_energy_with_fermi_level_at_valence_band_top_eV": {"0": 0.23, "-2": 11.92}, "formation_energy_with_fermi_level_in_mid_gap_eV": 0.23, "growth_for_these_energies": {"favours_the_defect": "most", "chemical_potentials_from_elements_at_0_K_eV": {"Ge": 0.0, "Si": -3.65}, "in_equilibrium_with": ["solid CaGe₂O₅ from the Materials Project"]}, "opposite_growth": {"chemical_potentials_from_elements_at_0_K_eV": {"Ge": 0.0, "Si": -3.51}, "in_equilibrium_with": ["solid SiO₂ from the Materials Project", "solid CaSiO₃ from the Materials Project"], "adds_to_formation_energy_eV": 0.14}}, "ground_state": {"method": "r²SCAN", "program": "our DFT code", "energy_above_hull_meV_per_atom": 0, "magnetic_order": "none"}, "notes_on_the_results": {"notes": ["Aligned by the mean electrostatic potential, HSE06's valence-band top lies 0.87 eV below r²SCAN's, and its conduction-band bottom 0.32 eV above r²SCAN's, whose gap is 4.53 eV with the supercell's settings. Unless it is said below, a deep level stays put while those edges move, so its depth changes by that edge's shift.", "No negative state was found to be stable in the gap (though the crossing (0/−2) lies only 0.12 eV inside the conduction band).", "At a charge of 0, it has 4 O at 1.76 Å, where Si had 4 O at 1.64 Å. At a charge of +1 the defect has the localised hole. 78% of its orbital is on one O, with 13% in all on two more O nearby. The first O's 2 bonds to Ge, of 1.81 Å, lengthen by 0.09 Å, and its bond to Ca, of 2.25 Å, lengthens by 0.11 Å.", "At a charge of −2 it or the atoms near it can rearrange, but the best such structure that was found misses being stable by 0.24 eV where it comes nearest: it has 4 O at 1.91 to 2.10 Å, where Si had 4 O at 1.64 Å, and lies 0.4 Å off the site, and one O atom has moved 0.8 Å away from the defect's site.", "The following capture's numbers are only for information, and aren't settled, since the energy of one of its two charges isn't. At a charge of +1 the defect can capture an electron from the conduction-band bottom, which frees 4.76 eV. The atoms then move, by 2.2 amu^½ Å in mass-weighted distance, and give 1.27 eV to phonons, so the emission peaks at 3.48 eV. Of that relaxation, 0.40 eV is the correction for the cell's size, mostly for the ions' polarisation beyond it. The motion and its forces are only those within the cell. By the forces that set off that motion, the phonons' mean energy is 66 meV, and so the Huang–Rhys factor is 19. That makes the band 0.68 eV wide at half its height in the cold, and 0.74 eV at 300 K. The two states' parabolas cross 2.4 eV up, which is the classical barrier to capture without light. Any error in HSE06's gap passes into these energies.", "A hole traps itself beside it by 0.96 eV, and in the perfect crystal by 0.95 eV, so the defect hardly binds it, and the energy and levels at a charge of +1 aren't counted.", "These numbers aren't settled, and are only for information. With the Fermi level at the valence-band top, the formation energy came out at 0.42 eV at a charge of +2 and −0.73 eV at +1. A localised carrier's energy is from an orbital of the distorted cell without it, and moves with its band edge from r²SCAN to HSE06. Counted from the valence-band top, the runs put the level (+1/0) at 0.96 eV."], "on_the_method": {"known_error": "This sort of defect wasn't checked systematically, but donors' levels deeper than 0.1 eV were 0.4 eV from measured ones on average, and anion vacancies' 0.6 eV; formation energies were 0.5 eV off for Schottky and Frenkel pairs, nearly all in halides, and a like calculation of neutral oxygen vacancies was 0.8 eV off."}}, "run_times": {"this_property": ["Our DFT code, r²SCAN single point (16 atoms, 63 k-points): 8 s on 4 vCPUs (AMD EPYC).", "Our DFT code, HSE06 single point with band energies (16 atoms, 30 k-points, bands at 1 k-point): 46 s on 16 vCPUs (AMD EPYC).", "Our DFT code, r²SCAN single point with band energies (16 atoms, 135 k-points, bands at 4 k-points): 15 s on 4 vCPUs (AMD EPYC).", "Our DFT code, r²SCAN DFPT Γ-point phonons, permittivity and Born charges with their ground state (16 atoms, 63 k-points, further k-points of its own for the field's response): 18 s on 16 vCPUs (AMD EPYC).", "pydefect, finite-size charge corrections, 18 runs: 2 to 3 s each on 4 vCPUs (AMD EPYC), summing to 43 s.", "Its runs, timed or not, include those on the perfect crystal, and any on an element, but not those behind its hull of competing phases."]}}